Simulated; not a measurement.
{"formula": "Hg2Cd3SeS4", "space_group": "I-4m2", "property": "lattice thermal conductivity", "of": {"temperature_K": 300}, "method": {"name": "the phonons' Boltzmann equation with three-phonon, four-phonon and isotope scattering, and wave-like tunnelling between branches, on forces from r²SCAN+rVV10", "program": "The DFT code, phono3py 4.13 and FourPhonon 1.3, with our own scripts for the force constants", "known_error": "In our tests near 300 K, some in PBEsol, crystals that were too anharmonic for this method or had imaginary modes came out at 0.3 to 4 times the measured value."}, "notes": ["Hg and Cd are ordered here on sites with like surroundings, over which a real sample may mix them at random. The conductivity is the ordered model's. Scattering by disorder is left out, so the disordered alloy's may be several times lower, above all where it mixes unlike masses.", "Wavevectors q are in the reciprocal axes of the conventional cell.", "The values leave out spin–orbit coupling."], "caution": "Some of these results are doubtful; see the notes after them.", "structure": {"cell": {"a": 4.186, "c": 29.56}, "sites": [["Hg", "4e", 0, 0, 0.1953], ["Cd", "2a", 0, 0, 0], ["Cd", "4e", 0, 0, 0.4029], ["Se", "2c", 0, 0.5, 0.25], ["S", "4f", 0, 0.5, 0.0486], ["S", "4f", 0, 0.5, 0.6455]], "relaxed_in": "r²SCAN+rVV10", "starting_structure": "a calculated one, made by putting other elements into a structure from the Materials Project or the Crystallography Open Database and relaxing it with the learned potential PET-OMat"}, "values": {"conductivity_W_per_m_K": null}, "ground_state": {"method": "r²SCAN+rVV10", "program": "dft", "energy_above_hull_meV_per_atom": 20, "magnetic_order": "none"}, "notes_on_the_results": {"notes": ["The conductivity isn't settled, since at 300 K the calculated widths of its phonons are on average 8.7% of their frequencies, and we trust this perturbation theory only up to 8%. Without four-phonon scattering, whose calculated rates are unsure once they are so high, the mean width would be 3.3%. The fitted force constants give no imaginary phonon.", "The solution itself came to 0.74 W/(m K), as a mean over directions. That and the figures below may be far off, and count as no values. In our tests, crystals that were too anharmonic mostly came out at 0.4 to 0.9 times their measured conductivities, but CuI at 4 times. The force constants were fitted to the forces in 128 randomly displaced supercells, with Born charges found by perturbation theory with r²SCAN.", "By direction, the solution came to 0.96 W/(m K) in the plane of a and b, and 0.30 along c.", "The heat capacity is 1.50 MJ/(m³ K). In displacements as large as classical thermal motion's, the cubic forces are 25% of the harmonic ones. The strongest bonds set that figure, which says little of a loosely held atom. Over all the modes, most of which carry little heat, the phonons' widths are on average 8.7% of their frequencies, and would be 3.3% without four-phonon scattering. Four-phonon collisions make 36% of the scattering of those that carry the heat.", "Half of the heat is carried by phonons below 60 cm⁻¹, and nine tenths below 130, in a spectrum that reaches 296 and whose widest gap runs from 182 to 218. Half is carried by free paths of over 4.9 nm, in modes that hold 5.7% of the heat capacity. Half is carried by phonons that are faster than 1.1 km/s, and half by those that live longer than 4.0 ps. These medians follow whichever modes still carry the heat, so more scattering can raise them. Those figures are of the mean over directions. In the worst one, half of the heat is carried by modes that hold 0.47% of the heat capacity, and the carriers' velocities have a median component that way of 1.4 km/s, and their lifetimes a median of 3.2 ps. In the best, those are 3.6%, 0.98 km/s and 4.1 ps.", "By frequency, in steps of 20 cm⁻¹ from zero, the shares of the heat are 6, 13, 33, 18, 9, 8, 7, 1 and 1%, with 5% above 180. By branch, counted from the lowest at each wavevector, the first 6 carry 1, 3, 2, 2, 3 and 8%, and the other 24 together 80%.", "These are the 8 modes with the largest shares of the heat on this mesh of 1,014 wavevectors, each with its number of equivalent wavevectors, its frequency, speed and lifetime, and their joint share: branch 10 at q = (2/13, 1/13, 2/3), ×16, 58 cm⁻¹, 2.4 km/s, 5.3 ps, 1.4%; branch 2 at q = (1/13, 0, 1/3), ×8, 9 cm⁻¹, 1.5 km/s, 14 ps, 1.1%; branch 5 at q = (1/13, 0, 0), ×4, 22 cm⁻¹, 2.9 km/s, 5.6 ps, 1.1%; branch 10 at q = (2/13, 0, 1/3), ×8, 51 cm⁻¹, 2.9 km/s, 4.0 ps, 0.8%; branch 12 at q = (2/13, 1/13, 2/3), ×16, 71 cm⁻¹, 2.7 km/s, 2.6 ps, 0.8%; branch 7 at q = (1/13, 0, 2/3), ×8, 39 cm⁻¹, 3.0 km/s, 3.2 ps, 0.8%; branch 12 at q = (2/13, 1/13, 1/3), ×16, 77 cm⁻¹, 2.4 km/s, 2.9 ps, 0.7%; branch 12 at q = (1/13, 0, 2/3), ×8, 57 cm⁻¹, 2.9 km/s, 3.6 ps, 0.7%. The modes nearest Γ also stand for the longer waves that the mesh misses, so their shares, and those of the lowest frequencies, depend on the mesh. The four-phonon rates are sampled at random, so the lifetime and share of a mode that is scattered mostly that way can be far off.", "It would be 83% higher without four-phonon scattering, 2% higher with one isotope of each element, and 2% lower by relaxation times, which treat every collision as resisting the flow. The rise without four-phonon scattering is more than those collisions' share suggests, partly since it rests on modes with little other scattering, which are sampled coarsely. Tunnelling between modes gives 17% of it, or 0.13 W/(m K), which is left out of the shares of the heat above. In grains of 100 nm, whose walls scatter every phonon, it is 0.71 W/(m K), or 96% as much. Of the heat in those grains, tunnelling aside, half is carried below 60 cm⁻¹ and nine tenths below 130, and the lowest three branches carry 6%. With the bulk crystal's tunnelling, the conductivity within such a grain is 0.92 W/(m K) along a, 0.92 along b and 0.29 along c. Tunnelling isn't calculated again for the mean values without four-phonon scattering, with one isotope of each element and in grains, but is held at 0.13 W/(m K).", "By the fitted force constants, the lowest optical mode at Γ is 10 cm⁻¹, moving the atoms mostly perpendicular to c, with 87% of its kinetic energy on Hg; and the lowest mode of the waves that double the cell, at the zone-boundary point q = (0, 0, 1), is 8 cm⁻¹, moving the atoms mostly perpendicular to c, with 82% of its kinetic energy on Hg and 11% on Se. Under 40 cm⁻¹ the fit can be off by tens of cm⁻¹, and can hide a weak instability.", "At 300 K its phonons are strongly damped. Heat then also shifts their frequencies, which is left out, and can change the value by a third or more.", "Its harmonic spectrum, by frozen waves, leaves it unsettled whether any mode is imaginary.", "The remaining notes are on the crystal's structure and ground state.", "In r²SCAN+rVV10, a gap as narrow as this crystal's is often half the real one, or less."]}, "run_times": {"this_property": ["Drawing of randomly displaced supercells: 1 s on 4 vCPUs (AMD EPYC).", "r²SCAN+rVV10 single point, 132 runs: from 18 s (30 atoms, 30 k-points) to 1.8 min (50 atoms, 48 k-points) on 16 vCPUs, summing to 84 min.", "r²SCAN DFPT permittivity and Born charges with their ground state (10 atoms, 243 k-points, further k-points of its own for the field's response): 78 s on 16 vCPUs (AMD EPYC).", "phono3py and FourPhonon, phonon Boltzmann transport with three-phonon scattering and randomly sampled four-phonon processes, after a fit of force constants to given forces (10 atoms, 1,014 three-phonon q-points): 4.6 min on 16 vCPUs (AMD EPYC).", "Together these used 24 vCPU-hours."]}}